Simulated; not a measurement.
{"formula": "BaNpTiO6", "space_group": "P-31c", "property": "Bader charges", "method": {"name": "r²SCAN+U (U = 1 eV on Np and 1.4 eV on Ti), with Bader's analysis of the density", "program": "our DFT code", "known_error": "In our tests on over 100 crystals, our DFT code's and VASP's mean charges of an element differed by 0.01 e in the median, and by about 0.3 e at most, in perchlorates, where our DFT code's match a calculation with all the electrons."}, "notes": ["A Bader charge is not an oxidation state: in a salt it's usually smaller, and in an alloy it also counts how the atoms share the space.", "Our own script averages the atoms' charges, and gives any maximum of the density on a bond between two like atoms of a non-metal or metalloid to those atoms.", "The values leave out spin–orbit coupling.", "The remaining notes are on the crystal's structure and ground state.", "The ground state's moments on neptunium are the spins alone, without the orbital moments that spin–orbit coupling brings. The real moments on neptunium, and their order, may be quite different, or they may vanish.", "With spin–orbit coupling a gap in r²SCAN+U is usually too narrow, so it needn't be nearer the real one than the gap without.", "r²SCAN+U can choose the wrong magnetic order, or give one to a crystal that really has none."], "caution": "The crystal's structure or ground state is in some doubt; see the notes after the results.", "values": {"mean_charges_e": {"Ba": 1.71, "Np": 2.81, "Ti": 2.36, "O": -1.14}, "mean_basin_volumes_Å3": {"Ba": 26.1, "Np": 14.3, "Ti": 7.0, "O": 16.3}}, "structure": {"cell": {"a": 5.439, "c": 11.34}, "sites": [["Ba", "2b", 0, 0, 0], ["Np", "2c", "1/3", "2/3", 0.25], ["Ti", "2d", "2/3", "1/3", 0.25], ["O", "12i", 0.0118, 0.3874, 0.6538]], "relaxed_in": "r²SCAN+U (U = 1 eV on Np and 1.4 eV on Ti)", "starting_structure": "a calculated one from the Alexandria database"}, "ground_state": {"method": "r²SCAN+U", "program": "our DFT code", "energy_above_hull_meV_per_atom": 49, "magnetic_order": "ferromagnetic", "kind_of_order_is_decided_in_this_method": false}, "notes_on_the_results": {"notes": ["The remaining notes are on the crystal's structure and ground state.", "The magnetic order is undecided, since the lowest states are too close to rank with confidence.", "The gap depends on the order: in r²SCAN+U and on the same k-points, another state, with opposed spins and no net moment, has a gap that is 0.13 eV wider."]}, "run_times": {"this_property": ["Our DFT code, r²SCAN+U single point with Bader charges (18 atoms, 192 k-points, spin-polarised): 42 s on 16 vCPUs (Intel Xeon)."]}}